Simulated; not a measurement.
{"formula": "BaC2", "space_group": "I4/mmm", "property": "relaxed structure and ground state", "method": {"name": "r²SCAN-L", "program": "VASP 6.6.1", "in_general": "The crystal is relaxed with density functional theory in VASP, a plane-wave PAW code, using r²SCAN-L, a meta-GGA functional that takes the density's Laplacian in place of the orbitals' kinetic energy, with spin. DFT starts from a learned potential's guess (PET-MAD or PET-OMat) where that lies near the starting structure, and from the starting structure too where the guess goes far. A few collinear magnetic orders are tried wherever a moment survives, and the relaxation keeps the starting symmetry unless such an order lowers it. All this is at 0 K, for perfectly ordered crystals, without zero-point energy, spin–orbit coupling, a Hubbard U or long-range dispersion forces. VASP gives the energies, forces and stresses, and our own optimiser moves the atoms and the cell, with the stress corrected for the finite cutoff. With moments it converges badly in VASP at these settings. In our tests on 16 small magnets a tenth of its runs failed, and only four crystals had a result after four or more hours on 16 CPUs. Four elements that it doesn't take here converged in it to energies that seem too low by over 0.1 eV per atom, and a compound could do the same.", "caveats": ["In our tests this functional took one or more elements, which it isn't run on, to energies that seem too low by over 0.1 eV per atom. A compound could do the same."]}, "structure": {"cell": {"a": 4.353, "c": 7.207}, "sites": [["Ba", "2a", 0, 0, 0], ["C", "4e", 0, 0, 0.4127]], "relaxed_in": "r²SCAN-L", "starting_structure": "a calculated one from the Materials Project", "before_relaxation": {"space_group": "I4/mmm", "cell": {"a": 4.407, "c": 7.269}, "sites": [["Ba", "2a", 0, 0, 0], ["C", "4e", 0, 0, 0.413]]}}, "values": {"volume_Å3_per_atom": 22.75, "density_g_per_cm3": 3.92, "formation_energy_eV_per_atom": -0.113, "band_gap_eV": 1.76, "least_direct_gap_eV": 2.41, "magnetic_order": "none"}, "notes_on_the_results": {"notes": ["Relaxed BaC₂: space group I4/mmm, 3 atoms in the primitive cell, 22.75 Å³ per atom, 3.92 g/cm³", "Neighbours: Ba has 10 C (2 at 2.97 and 8 at 3.14 Å). C has 1 C at 1.26 Å and 5 Ba (1 at 2.97 and 4 at 3.14 Å).", "Formation energy: −0.113 eV per atom, from bcc Ba (space group Im-3m) and graphite (space group P6_3/mmc).", "Magnetism: no moments survive from a start with parallel spins.", "Band gap (r²SCAN-L): 1.76 eV, indirect, from a point near k = (0.3, 0.03, 0.58) to the zone-boundary point k = (0.5, 0.5, 0). The least direct gap is 2.41 eV, at the zone-boundary point k = (0.5, 0.5, 0). Here k is in the reciprocal axes of the conventional cell."]}, "run_times": {"this_calculation": ["VASP, r²SCAN-L single point, 2 runs (3 atoms): 39 s (75 k-points, spin-polarised, light settings) and 57 s (7×7×7 k-mesh) on 4 vCPUs (AMD EPYC).", "The learned potential PET-OMat, finite-difference Hessian to precondition DFT's relaxation (3 atoms): 9 s on 4 vCPUs (Intel Xeon).", "VASP, r²SCAN-L relaxation (3 atoms, 75 k-points, 4 steps): 2.0 min on 4 vCPUs (AMD EPYC).", "VASP, r²SCAN-L single point with band energies (3 atoms, 128 k-points, bands at 129 k-points): 93 s on 4 vCPUs (AMD EPYC).", "Together these used 21 vCPU-minutes."]}}